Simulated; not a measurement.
{"formula": "Ru5Si3", "space_group": "Cm", "property": "Mössbauer parameters", "of": {"nucleus": "99Ru"}, "method": {"name": "r²SCAN", "program": "dft", "known_error": "In our tests its isomer shifts missed 11 measured ones by 0.06 mm/s on average, of a range of 1.9."}, "notes": ["The parameters are for atoms at rest. Velocities are for the γ ray of 89.4 keV. The coupling is eQVzz, for the excited level's tabulated quadrupole moment Q of +231 mb (Stone, IAEA, INDC(NDS)-0833, 2021). A site's number counts its element's sites in the structure's order.", "The hyperfine field rests on the calculated magnetic order, leaves out its orbital and dipolar parts, which can be as large, and isn't given as a value. In our tests on two oxides, with parallel spins, it was 0.9 and 2.9 times the measured one.", "The isomer shift is against Ru metal, from the density at the nucleus by a straight line that is fitted to the measured shifts of 11 sites. Four of those are complex ions, which we calculated in salts of our own choice. We haven't compared this nucleus's calculated couplings with measured ones.", "The gradients are those of the magnetic state, whose order, uneven filling of the orbitals or slight distortion can give a site a gradient or an asymmetry that the structure's symmetry forbids."], "caution": "The crystal's structure or ground state is in some doubt; see the notes after the results.", "values": {"sites": {"Ru1": {"isomer_shift_mm_per_s": -0.3, "quadrupole_coupling_mm_per_s": -0.6, "Vzz_1e21_V_per_m2": -7.75, "asymmetry": 0.55, "Vzz_axis": "towards a neighbouring Ru", "contact_hyperfine_field_T": null}, "Ru2": {"isomer_shift_mm_per_s": -0.31, "quadrupole_coupling_mm_per_s": 0.61, "Vzz_1e21_V_per_m2": 7.9, "asymmetry": 0.73, "Vzz_axis": "along b", "contact_hyperfine_field_T": null}, "Ru3": {"isomer_shift_mm_per_s": -0.48, "quadrupole_coupling_mm_per_s": -0.47, "Vzz_1e21_V_per_m2": -6.13, "asymmetry": 0.44, "Vzz_axis": "at 34° to its shortest bond (to Si)", "contact_hyperfine_field_T": null}, "Ru4": {"isomer_shift_mm_per_s": -0.47, "quadrupole_coupling_mm_per_s": -0.6, "Vzz_1e21_V_per_m2": -7.74, "asymmetry": 0.57, "Vzz_axis": "at 37° to its shortest bond (to Si)", "contact_hyperfine_field_T": null}, "Ru5": {"isomer_shift_mm_per_s": -0.46, "quadrupole_coupling_mm_per_s": -0.6, "Vzz_1e21_V_per_m2": -7.72, "asymmetry": 0.43, "Vzz_axis": "towards a neighbouring Ru", "contact_hyperfine_field_T": null}, "Ru6": {"isomer_shift_mm_per_s": -0.47, "quadrupole_coupling_mm_per_s": -0.49, "Vzz_1e21_V_per_m2": -6.33, "asymmetry": 0.57, "Vzz_axis": "at 38° to its shortest bond (to Si)", "contact_hyperfine_field_T": null}}, "mean_isomer_shift_mm_per_s": -0.44}, "structure": {"cell": {"a": 5.013, "b": 12.946, "c": 6.924, "beta": 110.39}, "sites": [["Ru", "2a", 0, 0, 0], ["Ru", "2a", 0.4729, 0, 0.9493], ["Ru", "4b", 0.052, 0.1796, 0.7567], ["Ru", "4b", 0.269, 0.1849, 0.1758], ["Ru", "4b", 0.3413, 0.3963, 0.3267], ["Ru", "4b", 0.4743, 0.1061, 0.5976], ["Si", "2a", 0.0569, 0, 0.6377], ["Si", "2a", 0.4086, 0, 0.297], ["Si", "4b", 0.1688, 0.25, 0.4657], ["Si", "4b", 0.2311, 0.3366, 0.9641]], "relaxed_in": "r²SCAN", "starting_structure": "a calculated one from the Alexandria database"}, "ground_state": {"method": "r²SCAN", "program": "dft", "energy_above_hull_meV_per_atom": 79, "magnetic_order": "ferromagnetic", "kind_of_order_is_decided_in_this_method": false}, "notes_on_the_results": {"notes": ["At Ru1 the calculation gives a contact hyperfine field of −4.6 T, counted as positive along the crystal's net spin moment.", "At Ru2 the calculation gives a contact hyperfine field of −4.0 T, counted as positive along the crystal's net spin moment.", "At Ru3 the calculation gives a contact hyperfine field of −0.1 T, counted as positive along the crystal's net spin moment.", "At Ru4 the calculation gives a contact hyperfine field of −1.1 T, counted as positive along the crystal's net spin moment.", "At Ru5 the calculation gives a contact hyperfine field of −0.1 T, counted as positive along the crystal's net spin moment.", "At Ru6 the calculation gives a contact hyperfine field of zero.", "By Löwdin's projections, Ru1's d orbitals hold 7.36 electrons, and dxy + dx²−y² − (dxz + dyz)/2 − dz² is +0.02, with z along the axis of Vzz; Ru2's d orbitals hold 7.36 electrons, and dxy + dx²−y² − (dxz + dyz)/2 − dz² is +0.03, with z along the axis of Vzz; Ru4's d orbitals hold 7.44 electrons, and dxy + dx²−y² − (dxz + dyz)/2 − dz² is −0.09, with z along the axis of Vzz. These counts move charge from anions to cations, so they compare only between sites with like neighbours, and to about 0.03 electron. A positive imbalance makes Vzz more positive, but uneven p orbitals, which aren't counted, often outweigh it.", "The remaining notes are on the crystal's structure and ground state.", "Another structure of this formula, one from the Materials Project in space group Pbam, lies 41 meV per atom below the crystal.", "The magnetic order is undecided, since the lowest states are too close to rank with confidence. DFT often gives a metal weak moments that the real one lacks, so this one's may not be real."]}, "run_times": {"this_property": ["r²SCAN single point with electric field gradients, 2 runs (16 atoms, spin-polarised): 90 s (450 k-points) and 3.0 min (900 k-points) on 16 vCPUs (AMD EPYC).", "r²SCAN single point (16 atoms, 480 k-points, spin-polarised): 97 s on 16 vCPUs (AMD EPYC).", "Together these used 97 vCPU-minutes."]}}